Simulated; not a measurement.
{"material": "amorphous SiO₂/largely crystalline HfO₂ with an oxide layer of 75% V and 25% Mg", "family": "dipole layers between amorphous silica and largely crystalline hafnia", "design": {"dopant": "Mg", "codopant": "V", "share": 75}, "added_cations_1e14_per_cm2": {"Mg": 1.81, "V": 5.44}, "method": "Learned potentials made this structure. NEP89 quenched the two films, and PET-MAD relaxed them, and then, with every mass set to 25 u, melted the middle of the stack at 5000 K, held it at 3200 K for 4.5 ps, cooled it to 1400 K in 9 ps and then to 100 K, and relaxed it. r²SCAN at 500 eV (PAW, Γ point, dipole correction) then relaxed it for up to 12 steps, towards 0.12 eV/Å. Atoms tagged 0 stayed where the potentials put them, and those tagged 2 moved as one body. The undoped stacks' and crystalline oxides' values were calculated beforehand in the DFT code, with the same PAW files. A threshold shift is the vacuum step of a blank, which is the same stack with a layer of HfO₂, less this stack's.", "check_against_measurements": "This method missed its check: for six elements, differences between mean shifts were 0.32 V off, where 0.25 was allowed and predicting no change gives 0.44. That supports a large change's direction, and not its size. The other quantities are unchecked. No measured shift was compared for V.", "limits": "There is no silicon channel, gate metal or fixed charge, and the layer was put at the interface by hand. The potentials have no explicit long-range electrostatics. PET-MAD's energies favour large dipoles more than r²SCAN's do, so it probably exaggerates differences between layers. The slab's free faces can set its gap. The melt's height is fixed by an assumed volume for each oxide, which the added thickness mostly repeats.", "note": "This is one small glass. Its step scatters from glass to glass by 0.6 to 1.2 V, depending on the layer, so only the mean of many is a prediction. A state's shares are as the DFT code divides it among the atoms, and another division would give other shares.", "zero_of_the_shifts": "The blank only adds HfO₂ to HfO₂, which should shift nothing, yet its vacuum step lies 0.26 ± 0.05 V from that of the stack with no layer, for an unknown cause. So the zero of these shifts is unsure by about that much, and those from the blank were mostly more negative than the measured ones. This layer's mean shift is negative from the blank and positive from the stack with no layer, so the calculation doesn't show which way it moves a threshold.", "threshold_shift_of_all_cells_V": {"mean": -0.154, "standard_error": 0.07, "cells": 122, "mean_from_the_stack_with_no_layer": 0.121}, "r2SCAN": {"vacuum_step_hafnia_less_silica_eV": -1.321, "slab_gap_eV": 2.582, "highest_filled_state_shares": {"O": 0.95, "Si": 0.0, "Hf": 0.05, "V": 0.0, "Mg": 0.0}, "lowest_empty_state_shares": {"O": 0.21, "Si": 0.0, "Hf": 0.04, "V": 0.75, "Mg": 0.0}, "threshold_shift_V": -0.172, "largest_force_left_eV_per_angstrom": 0.091, "dopants": {"Mg": {"effective_coordination_number": 3.88, "oxygen_bond_angstrom": 1.984, "share_of_its_oxygens_on_Si": 0.0, "share_of_its_oxygens_on_Hf": 0.62}, "V": {"effective_coordination_number": 3.79, "oxygen_bond_angstrom": 1.711, "share_of_its_oxygens_on_Si": 0.09, "share_of_its_oxygens_on_Hf": 0.57}}, "Si_O_Si_bridges": 47, "oxygens_on_one_Si": 2, "O_O_bonds": 0}, "HSE06_on_that_structure": {"vacuum_step_hafnia_less_silica_eV": -1.369, "slab_gap_eV": 3.948}, "structure_from_the_learned_potentials": {"cell_angstrom": [10.5, 10.5, 30.0], "elements": "O Si Si O O Si Si O O Si O O Si O O O O O Si O O O O O O O O O Si O O Si O O O Si Si O O O Si O O O Si O O Si O O Si Si Si O Si O O O O Si O O Si Si Si O Si Si O O O O Hf Hf O Hf Hf O O O Hf Hf O O O O O O O O O O Hf O O O Hf Hf Hf O O O O O O Hf O Hf O O O O O O O O O Hf Hf Hf O O O Hf O O O Hf O O Hf Hf Hf O O Hf O O Hf O O Hf O Hf O V O Mg O V O O O V O O O O O V V Mg V O O O O O O", "tags": "1000101111101001001100001010101011101111000010000101110001101010001001101211121122121222121222211212211122211212112222212111111212112122221111221111111111111111111111111", "positions_angstrom": [[10.344, 0.045, 10.233], [2.773, 7.508, 6.29], [5.548, 6.995, 7.095], [3.584, 1.217, 8.036], [2.649, 1.776, 10.231], [3.217, 6.475, 8.801], [10.439, 4.882, 10.763], [2.838, 2.65, 12.53], [4.384, 10.136, 10.064], [4.702, 9.763, 11.632], [8.228, 2.545, 9.403], [2.497, 7.604, 7.89], [2.48, 1.116, 12.928], [8.548, 8.969, 6.133], [0.393, 4.509, 6.869], [10.21, 8.798, 12.231], [6.854, 7.806, 7.607], [10.115, 5.268, 9.232], [3.98, 1.118, 9.56], [4.658, 8.172, 11.86], [9.142, 8.653, 8.703], [6.147, 5.694, 6.333], [2.276, 0.732, 5.903], [8.913, 0.657, 7.67], [1.272, 3.982, 10.843], [10.33, 0.14, 5.525], [0.945, 0.697, 12.572], [8.212, 4.478, 7.576], [10.24, 10.373, 11.863], [4.796, 1.503, 5.753], [9.163, 4.075, 11.351], [2.027, 4.667, 6.823], [3.101, 6.62, 10.39], [8.788, 0.339, 12.394], [5.254, 2.054, 9.949], [0.05, 9.358, 9.123], [5.324, 3.674, 9.763], [3.528, 0.018, 12.422], [6.133, 10.31, 12.163], [2.077, 7.945, 12.288], [6.69, 4.342, 7.034], [7.545, 0.778, 5.409], [4.416, 7.71, 6.138], [2.776, 3.269, 6.413], [7.401, 0.615, 11.594], [5.593, 3.934, 8.176], [2.401, 5.958, 5.855], [9.656, 5.201, 7.685], [9.346, 6.672, 7.074], [7.28, 2.216, 11.827], [8.824, 0.057, 6.138], [2.661, 3.208, 11.015], [0.687, 7.744, 11.504], [0.842, 8.203, 9.949], [1.202, 10.078, 6.23], [2.55, 5.073, 8.311], [4.798, 6.534, 8.455], [0.144, 6.235, 11.605], [3.919, 4.105, 10.461], [6.364, 1.635, 6.166], [6.601, 4.316, 10.528], [6.475, 1.238, 7.748], [7.86, 3.32, 10.798], [3.366, 1.736, 6.52], [7.773, 1.135, 8.732], [0.888, 9.844, 7.821], [3.419, 7.12, 11.907], [8.456, 7.984, 7.398], [6.737, 3.186, 5.921], [1.281, 4.349, 18.981], [7.502, 0.185, 10.015], [1.851, 8.677, 5.637], [4.574, 3.197, 20.415], [4.558, 2.117, 24.165], [6.378, 1.933, 20.601], [8.036, 3.287, 20.389], [1.095, 8.318, 20.497], [2.807, 0.969, 24.589], [0.233, 1.33, 15.812], [6.664, 7.743, 17.511], [2.805, 10.035, 23.062], [6.31, 10.033, 23.06], [4.319, 4.434, 18.745], [4.558, 3.37, 22.583], [2.581, 0.241, 17.138], [6.31, 8.66, 24.53], [9.808, 8.66, 24.541], [8.069, 8.622, 22.578], [2.778, 9.772, 20.937], [2.805, 6.222, 24.59], [6.344, 9.772, 20.817], [4.558, 0.646, 22.774], [9.805, 4.78, 23.066], [8.057, 5.898, 22.77], [6.309, 0.968, 24.588], [9.609, 1.904, 20.661], [8.155, 8.085, 20.514], [4.557, 7.368, 24.162], [2.819, 5.801, 19.361], [1.049, 8.622, 22.578], [8.06, 3.372, 22.581], [9.75, 9.637, 20.995], [6.299, 7.238, 20.503], [5.656, 2.828, 16.301], [1.057, 0.649, 22.773], [2.804, 4.781, 23.068], [4.556, 5.895, 22.775], [0.969, 3.059, 20.508], [6.267, 4.548, 20.846], [6.309, 3.41, 24.536], [6.831, 0.495, 18.269], [8.06, 0.649, 22.77], [1.048, 9.728, 19.061], [1.4, 6.883, 15.184], [1.056, 3.371, 22.586], [2.803, 8.661, 24.53], [6.307, 6.22, 24.589], [8.06, 2.116, 24.164], [6.307, 4.782, 23.065], [6.176, 5.84, 18.807], [4.558, 8.62, 22.578], [2.835, 7.23, 20.818], [4.429, 6.95, 18.865], [9.894, 0.367, 19.332], [9.406, 5.947, 14.472], [0.956, 1.752, 18.861], [9.836, 4.537, 20.954], [8.059, 7.368, 24.161], [1.187, 6.924, 18.873], [9.803, 3.408, 24.54], [10.403, 2.975, 17.315], [2.75, 0.498, 19.259], [1.054, 7.369, 24.163], [2.9, 4.537, 20.962], [9.804, 6.216, 24.59], [9.808, 10.03, 23.064], [9.807, 0.965, 24.591], [1.055, 5.896, 22.774], [4.582, 8.327, 20.452], [2.741, 2.025, 20.672], [4.481, 9.797, 19.075], [10.057, 5.67, 19.124], [2.807, 3.411, 24.541], [1.056, 2.115, 24.168], [8.616, 9.16, 18.798], [1.94, 1.298, 16.025], [2.739, 1.065, 14.527], [3.97, 3.672, 16.897], [9.929, 7.129, 20.674], [8.059, 8.555, 17.184], [3.573, 5.996, 13.042], [6.624, 5.278, 16.786], [9.285, 3.738, 18.776], [6.991, 3.633, 16.876], [8.146, 6.287, 19.158], [4.483, 1.726, 18.953], [8.484, 3.022, 16.127], [2.133, 2.854, 16.709], [9.194, 1.295, 17.78], [10.294, 6.344, 15.707], [2.567, 5.634, 14.559], [8.674, 0.997, 15.953], [5.853, 0.543, 19.5], [10.392, 5.04, 16.902], [9.419, 7.527, 16.72], [7.928, 9.719, 15.999], [6.84, 3.629, 18.636], [3.556, 5.251, 15.857], [1.607, 4.387, 14.293]]}, "structure_after_r2SCAN": {"cell_angstrom": [10.5, 10.5, 30.0], "elements": "O Si Si O O Si Si O O Si O O Si O O O O O Si O O O O O O O O O Si O O Si O O O Si Si O O O Si O O O Si O O Si O O Si Si Si O Si O O O O Si O O Si Si Si O Si Si O O O O Hf Hf O Hf Hf O O O Hf Hf O O O O O O O O O O Hf O O O Hf Hf Hf O O O O O O Hf O Hf O O O O O O O O O Hf Hf Hf O O O Hf O O O Hf O O Hf Hf Hf O O Hf O O Hf O O Hf O Hf O V O Mg O V O O O V O O O O O V V Mg V O O O O O O", "tags": "1000101111101001001100001010101011101111000010000101110001101010001001101211121122121222121222211212211122211212112222212111111212112122221111221111111111111111111111111", "positions_angstrom": [[10.347, 0.052, 10.225], [2.773, 7.508, 6.29], [5.548, 6.995, 7.095], [3.584, 1.217, 8.036], [2.611, 1.823, 10.219], [3.217, 6.475, 8.801], [10.42, 4.894, 10.769], [2.822, 2.662, 12.544], [4.28, 10.165, 10.144], [4.636, 9.796, 11.705], [8.227, 2.542, 9.408], [2.497, 7.604, 7.89], [2.426, 1.155, 13.006], [8.548, 8.969, 6.133], [0.393, 4.509, 6.869], [10.164, 8.814, 12.215], [6.854, 7.806, 7.607], [10.115, 5.268, 9.232], [3.937, 1.139, 9.575], [4.596, 8.199, 11.928], [9.142, 8.653, 8.703], [6.147, 5.694, 6.333], [2.276, 0.732, 5.903], [8.913, 0.657, 7.67], [1.268, 4.023, 10.877], [10.33, 0.14, 5.525], [0.915, 0.711, 12.579], [8.212, 4.478, 7.576], [10.216, 10.391, 11.855], [4.796, 1.503, 5.753], [9.15, 4.073, 11.353], [2.027, 4.667, 6.823], [3.101, 6.637, 10.394], [8.761, 0.351, 12.373], [5.228, 2.057, 9.95], [0.05, 9.358, 9.123], [5.311, 3.677, 9.762], [3.514, 0.062, 12.567], [6.098, 10.327, 12.167], [2.028, 7.983, 12.277], [6.69, 4.342, 7.034], [7.545, 0.778, 5.409], [4.416, 7.71, 6.138], [2.776, 3.269, 6.413], [7.369, 0.619, 11.586], [5.593, 3.934, 8.176], [2.401, 5.958, 5.855], [9.656, 5.201, 7.685], [9.346, 6.672, 7.074], [7.253, 2.22, 11.818], [8.824, 0.057, 6.138], [2.648, 3.234, 11.034], [0.642, 7.757, 11.498], [0.825, 8.193, 9.944], [1.202, 10.078, 6.23], [2.55, 5.073, 8.311], [4.798, 6.534, 8.455], [0.098, 6.251, 11.616], [3.916, 4.118, 10.477], [6.364, 1.635, 6.166], [6.595, 4.317, 10.518], [6.475, 1.238, 7.748], [7.849, 3.321, 10.798], [3.366, 1.736, 6.52], [7.773, 1.135, 8.732], [0.888, 9.844, 7.821], [3.364, 7.138, 11.924], [8.456, 7.984, 7.398], [6.737, 3.186, 5.921], [1.108, 4.424, 19.163], [7.48, 0.186, 10.009], [1.851, 8.677, 5.637], [4.395, 3.277, 20.586], [4.39, 2.182, 24.341], [6.2, 2.017, 20.804], [7.865, 3.339, 20.574], [0.93, 8.402, 20.673], [2.639, 1.034, 24.766], [0.071, 1.447, 15.979], [6.47, 7.87, 17.681], [2.637, 10.099, 23.238], [6.142, 10.098, 23.236], [4.137, 4.508, 18.907], [4.389, 3.435, 22.76], [2.408, 0.38, 17.276], [6.142, 8.725, 24.706], [9.64, 8.724, 24.718], [7.9, 8.687, 22.755], [2.614, 9.846, 21.105], [2.637, 6.286, 24.767], [6.181, 9.859, 21.001], [4.39, 0.71, 22.951], [9.637, 4.844, 23.242], [7.889, 5.963, 22.947], [6.14, 1.033, 24.764], [9.428, 1.966, 20.821], [8.008, 8.179, 20.669], [4.389, 7.432, 24.338], [2.646, 5.879, 19.551], [0.881, 8.686, 22.755], [7.892, 3.437, 22.758], [9.576, 9.717, 21.151], [6.147, 7.338, 20.671], [5.492, 2.927, 16.479], [0.888, 0.714, 22.949], [2.636, 4.846, 23.245], [4.388, 5.96, 22.952], [0.783, 3.125, 20.682], [6.096, 4.637, 21.011], [6.141, 3.474, 24.713], [6.712, 0.586, 18.52], [7.892, 0.713, 22.946], [0.898, 9.805, 19.23], [1.159, 6.84, 15.159], [0.888, 3.435, 22.762], [2.635, 8.726, 24.706], [6.139, 6.285, 24.765], [7.892, 2.18, 24.34], [6.139, 4.847, 23.242], [6.02, 5.931, 19.01], [4.39, 8.685, 22.755], [2.664, 7.305, 21.003], [4.261, 7.025, 19.06], [9.731, 0.439, 19.473], [9.193, 5.798, 14.624], [0.788, 1.834, 19.032], [9.665, 4.604, 21.137], [7.891, 7.432, 24.338], [1.009, 7.006, 19.067], [9.635, 3.472, 24.716], [10.246, 3.088, 17.502], [2.589, 0.584, 19.417], [0.886, 7.433, 24.339], [2.738, 4.611, 21.137], [9.636, 6.281, 24.767], [9.64, 10.094, 23.24], [9.639, 1.029, 24.767], [0.887, 5.961, 22.951], [4.408, 8.405, 20.628], [2.563, 2.097, 20.838], [4.324, 9.877, 19.248], [9.884, 5.752, 19.332], [2.639, 3.475, 24.717], [0.888, 2.18, 24.344], [8.495, 9.211, 18.917], [1.78, 1.427, 16.142], [2.56, 1.181, 14.624], [3.808, 3.811, 17.025], [9.761, 7.203, 20.878], [7.86, 8.657, 17.299], [3.431, 6.004, 13.061], [6.428, 5.39, 16.989], [9.128, 3.813, 18.968], [6.818, 3.745, 17.053], [7.994, 6.404, 19.294], [4.328, 1.801, 19.142], [8.317, 3.152, 16.311], [1.965, 2.981, 16.846], [9.034, 1.397, 17.942], [10.072, 6.369, 15.798], [2.409, 5.646, 14.574], [8.5, 1.131, 16.12], [5.687, 0.62, 19.711], [10.208, 5.167, 17.1], [9.162, 7.651, 16.648], [7.666, 9.889, 16.194], [6.684, 3.715, 18.813], [3.391, 5.326, 15.895], [1.536, 4.339, 14.303]]}, "run_times": ["melt and quench of 2 cells with the learned potential PET-MAD, 64 runs (169 atoms): 4,422 to 5,879 s each on 4 vCPUs (AMD EPYC).", "r²SCAN relaxation, 128 runs (169 atoms): 109 to 1,428 s each on 16 vCPUs (AMD EPYC, Intel Xeon).", "HSE06 single point, 4 runs (169 atoms): 686 to 1,022 s each on 16 vCPUs (AMD EPYC)."]}